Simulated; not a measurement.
{"formula": "La4P3Te", "space_group": "P6_3/mmc", "property": "electric field gradients and quadrupole couplings", "method": {"name": "r²SCAN+rVV10", "program": "dft", "known_error": "In our tests on 74 crystals, 83 quadrupole couplings of various elements lay typically 10% from the measured ones, and within 25% four times in five, though small ones can be far off."}, "notes": ["The gradients are for atoms at rest. Vzz is the tensor's principal value of largest size. A coupling is the size of eQVzz/h, for the isotope's tabulated quadrupole moment Q (Stone, IAEA, INDC(NDS)-0833, 2021). A site's number counts its element's sites in the structure's order.", "Spin–orbit coupling is left out, which can move the gradients at and beside Te. In our tests it moved some heavy elements' by next to nothing, and Bi's in Bi₂Se₃ by over half."], "caution": "Some of these results are doubtful; see the notes after them.", "structure": {"cell": {"a": 4.319, "c": 28.902}, "sites": [["La", "4e", 0, 0, 0.174], ["La", "4f", "1/3", "2/3", 0.0579], ["P", "2a", 0, 0, 0], ["P", "4f", "1/3", "2/3", 0.6207], ["Te", "2c", "1/3", "2/3", 0.25]], "relaxed_in": "r²SCAN+rVV10", "starting_structure": "a calculated one from the Alexandria database"}, "values": {"sites": {"La1": {"Vzz_1e21_V_per_m2": 0.3, "asymmetry": 0.0, "Vzz_axis": "along c", "isotope": "139La", "quadrupole_coupling_size_MHz": 1.51, "highest_NQR_line_MHz": 0.324}, "La2": {"Vzz_1e21_V_per_m2": 0.3, "asymmetry": 0.0, "Vzz_axis": "along c", "isotope": "139La", "quadrupole_coupling_size_MHz": 1.47, "highest_NQR_line_MHz": 0.315}, "P1": {"Vzz_1e21_V_per_m2": 0.77, "asymmetry": 0.0}, "P2": {"Vzz_1e21_V_per_m2": 0.62, "asymmetry": 0.0}, "Te": {"Vzz_1e21_V_per_m2": 2.82, "asymmetry": 0.0}}}, "ground_state": {"method": "r²SCAN+rVV10", "program": "dft", "energy_above_hull_meV_per_atom": 7, "magnetic_order": "none"}, "notes_on_the_results": {"notes": ["At La1, a coarser mesh of k-points changes the gradient by 11%.", "At P1, P2 and Te, a coarser mesh of k-points may change the gradient by up to a quarter, or by 0.04 × 10²¹ V/m² where it is small."]}, "run_times": {"this_property": ["r²SCAN+rVV10 single point with electric field gradients, 2 runs (16 atoms): 14 s (288 k-points) and 20 s (675 k-points) on 16 vCPUs (AMD EPYC)."]}}